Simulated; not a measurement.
{"formula": "Nd2BiO2", "space_group": "I4/mmm", "property": "optical response and colour of a metal", "method": {"name": "r²SCAN", "program": "our DFT code", "known_error": "In our tests on 21 metals, its reflectance near 633 nm missed the measured one by 4 percentage points in the median, but by 19 to 28 in copper, TiN and AuAl₂, and in an earlier test by 38 in VN."}, "notes": ["The spectrum is that of independent particles, without local fields or spin–orbit coupling. The free electrons' damping isn't calculated, but taken as 0.1 eV. The transitions between bands are smeared by 0.1 eV, and their lifetimes, which would smooth peaks and dips, are left out.", "A reflectance is a flat surface's at normal incidence, and the colour is that of its mirror reflection in daylight. They and ε are means over polarisations. The film is free-standing and has that mean ε, and the sunlight is AM1.5G. The sphere is far smaller than the wavelength, and a value for a range is a mean over photon energy. The dip is the lowest clear local minimum from 390 to 750 nm, and its place is only rough.", "The 4f electrons of Nd are held in the core, so every transition from or to them is missing.", "The lowest plasmon is taken as the first energy at which ε₁ rises through zero with an ε₂ under 2, or under 5 if that zero is sharp. The strongest peak of energy loss can lie far higher.", "The remaining notes are on the crystal's structure and ground state.", "Nd is calculated as trivalent, with its 4f electrons held in the core, so their moment and levels are left out. Its PAW file is pslibrary's, regenerated with an added f projector that was set by agreement with VASP.", "The ground state's values with spin–orbit coupling are our DFT code's without it, plus the changes that VASP finds in r²SCAN, since our DFT code can't add it with our PAW files that hold 4f electrons in the core."], "values": {"unscreened_plasma_energy_of_free_electrons_eV": 4.38, "least_unscreened_plasma_energy_over_polarisations_eV": 0.21, "polarisation_of_plasmon_and_onset": "across c", "lowest_plasmon_eV": 2.15, "interband_onset_eV": null, "width_of_clear_window_above_plasmon_eV": 0.47, "reflectance_percent": {"450 nm": 18, "550 nm": 9, "633 nm": 57, "650 nm": 60}, "permittivity_at_633_nm": {"ε1": 1.7, "ε2": 0.39}, "dip_in_reflectance": {"wavelength_nm": 540, "reflectance_percent": 9}, "interband_ε2": {"0.5 eV": 6.1, "0.75 eV": 1.4, "1 eV": 0.55, "1.25 eV": 0.26, "1.5 eV": 0.21, "2 eV": 0.13, "3 eV": 1.7, "5 eV": 9.8}, "colour_CIELAB": {"L*": 53, "a*": 45, "b*": 7, "C*": 46}, "sunlight_absorbed_by_an_opaque_piece_percent": 49, "daylight_through_a_10_nm_film_percent": 94, "width_of_hyperbolic_range_eV": 1.79, "absorption_of_a_small_sphere_in_water_um2_per_um3": {"400 to 700 nm": 17, "700 to 1350 nm": 15}, "mean_interband_ε2_from_800_to_2500_nm": 1.1}, "structure": {"cell": {"a": 4.01, "c": 13.971}, "sites": [["Nd", "4e", 0, 0, 0.3347], ["Bi", "2a", 0, 0, 0], ["O", "4d", 0, 0.5, 0.25]], "relaxed_in": "r²SCAN", "starting_structure": "a calculated one from the Materials Project"}, "ground_state": {"method": "r²SCAN", "program": "our DFT code", "energy_above_hull_meV_per_atom": 0, "magnetic_order_without_4f_moments": "none"}, "notes_on_the_results": {"notes": ["The free electrons' plasma energy is 4.38 eV (5.4 across c and 0.2 along c). The plasmon is given for light polarised across c, where the crystal conducts best. With the transitions between bands, the lowest plasmon lies at 2.15 eV, where that polarisation's ε₁ rises through zero and ε₂, with the free electrons' part, is 0.43. By axis, the lowest plasmons are: 2.15 eV across c and 7.33 eV (a zero at 6.12 eV is too damped) along c.", "Up to 8 eV, the mean ε₂ of the transitions between bands has a local peak of 9.8 at 4.9 eV. For light polarised across c, the ε₂ of the transitions between bands is already over 1 at 0.3 eV, the lowest energy that is looked at, so no onset is given. But it falls under 1 higher up. Counting only energies below 5 eV, it stays there longest from 0.95 eV, and that stretch ends at 2.61 eV. It stays under 1 from the plasmon up to 2.61 eV, which is a clear window of 0.47 eV.", "At 633 nm, by axis, ε is −1.7 + 0.54i across c and 8.3 + 0.08i along c. Depending on the polarisation, it reflects 74% across c and 23% along c, a contrast of 50 points by the unrounded values.", "Between 0.5 and 5 eV, a small sphere of it in water absorbs with its most prominent peak at 1.79 eV, where its cross-section for each volume is 182 μm² per μm³ and ε is −3.5 + 0.70i for the polarisation that absorbs most. The sphere's plasmon needs ε₁ near −3.5 and a small ε₂.", "From 0.3 eV, the lowest energy that is looked at, to 2.09 eV the crystal is hyperbolic: ε₁ is negative for one polarisation and positive for another, and in both larger in size than ε₂. The loss matters least at 1.28 eV, where ε is −13 + 1.7i across c and 7.6 + 0.04i along c. Its upper end is set by the negative ε₁, and just beyond it ε is −0.38 + 0.45i across c."]}, "run_times": {"this_property": ["Our DFT code, r²SCAN single point with independent-particle optics (5 atoms, 512 k-points, 43 empty bands): 7.2 min on 4 vCPUs (AMD EPYC)."]}}